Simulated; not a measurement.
{"formula": "Ta2Ru3Sn2", "space_group": "R3m", "property": "quasiparticle band gap", "method": {"name": "G₀W₀ from r²SCAN, without phonons or spin–orbit coupling, but for the values that name the coupling", "program": "dft", "known_error": "In our tests on nine compounds of Fe, Co, Ni, Ru or Pt without moments, whose gaps are under 3 eV, G₀W₀ from r²SCAN missed the measured gap by 0.25 eV on average, and was usually too wide."}, "notes": ["For the gap with spin–orbit coupling, each band edge is moved as the coupling moves it in r²SCAN.", "The DFT code gives the quasiparticle levels, and our own scripts extrapolate them in plane waves and k-points and interpolate them onto a denser mesh of k-points.", "Coordinates of k are in the reciprocal axes of the conventional cell."], "structure": {"cell": {"a": 4.431, "c": 21.524}, "sites": [["Ta", "3a", 0, 0, 0], ["Ta", "3a", 0, 0, 0.4939], ["Ru", "3a", 0, 0, 0.1239], ["Ru", "3a", 0, 0, 0.6198], ["Ru", "3a", 0, 0, 0.8724], ["Sn", "3a", 0, 0, 0.254], ["Sn", "3a", 0, 0, 0.743]], "relaxed_in": "r²SCAN", "starting_structure": "a calculated one from the Open Quantum Materials Database"}, "values": {"band_gap_eV": 0.59, "gap_type": "indirect", "valence_top_at": "Γ", "conduction_bottom_at": "zone-boundary point k = (0, 0.5, 1)", "least_direct_gap_eV": 1.25, "least_direct_gap_at": "Γ", "numerical_error_eV": 0.06, "quasiparticle_weight_at_valence_top": 0.77, "quasiparticle_weight_at_conduction_bottom": 0.77, "gap_between_the_same_states_in_r²SCAN_eV": 0.49, "gap_between_the_same_states_with_bare_exchange_eV": 5.6, "band_gap_with_spin_orbit_eV": 0.56, "least_direct_gap_with_spin_orbit_eV": 1.16}, "ground_state": {"method": "r²SCAN", "program": "dft", "energy_above_hull_meV_per_atom": 0, "band_gap_eV": 0.49, "band_gap_with_spin_orbit_eV": 0.46, "magnetic_order": "none"}, "notes_on_the_results": {"notes": ["On 108 k-points, with the screening and the empty bands cut off at 100 eV, G₀W₀'s gap is an unconverged 0.52 eV. Extrapolating the mesh, from 49 and 108 points, changes that by −0.01 eV. Extrapolating the basis, by runs with harder PAW files and cutoffs of up to 400 eV on a coarser mesh, and by a remainder that is fitted to higher cutoffs in small cells, changes it by +0.08 eV. The numerical error is about ±0.06 eV, mostly from the basis."]}, "run_times": {"this_property": ["G₀W₀@r²SCAN quasiparticle energies with their ground state, 4 runs (7 atoms): from 5 s (4 k-points, 328 bands, 100 eV screening cutoff) to 18 s (49 k-points, 328 bands, 100 eV screening cutoff) on 4 vCPUs (AMD EPYC), summing to 46 s.", "G₀W₀@r²SCAN quasiparticle energies with their ground state, 2 runs (7 atoms): 20 s (108 k-points, 328 bands, 100 eV screening cutoff) and 26 s (4 k-points, 2,289 bands, 400 eV screening cutoff) on 16 vCPUs.", "r²SCAN single point with band energies, 2 runs (7 atoms, 196 k-points): 8 s (bands at 21 k-points) and 9 s (bands at 1 k-point) on 4 vCPUs (AMD EPYC).", "r²SCAN+SOC single point with band energies (7 atoms, 108 k-points, with a search for the band edges over many further k-points): 7 s on 16 vCPUs (AMD EPYC).", "Together these used 18 vCPU-minutes."]}}